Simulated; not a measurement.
{"formula": "Ba2Si5N8", "space_group": "Pmn2_1", "property": "dielectric response", "method": {"name": "r²SCAN perturbation theory, at 0 K", "program": "dft", "known_error": "In our tests against measurements, in r²SCAN, electronic permittivities of main-group and closed-shell compounds were typically 4% too high (65 crystals), and static ones under 20 were 4% off (85, mostly measured at room temperature)."}, "notes": ["The indices and the reflectance, at normal incidence, hold well below the gap and above the vibrations, and the polarisability is by Clausius and Mossotti's relation. A single permittivity is a mean over directions, and the single index and the reflectance follow from the mean electronic permittivity. The principal indices are listed lowest first, and the birefringence is their spread.", "Tensors have x along a and y in the plane of a and b, and a Born tensor is that of the atom at its site's listed position, with a row for each direction of the field. An element's sites are numbered in the structure's order.", "The listed frequencies are harmonic, at Γ and transverse, with each degenerate set given once. Stability away from Γ wasn't calculated.", "The static permittivity is for a cell that keeps its shape, so it leaves out any part from a piezoelectric strain.", "The remaining notes are on the crystal's structure and ground state.", "The gap in r²SCAN is typically 20 to 30% too narrow, by our tests."], "caution": "Some of these results are doubtful; see the notes after them.", "values": {"static_permittivity": 11.5, "electronic_permittivity": 4.61, "ionic_permittivity": 6.88, "refractive_index": 2.15, "principal_refractive_indices": [2.138, 2.144, 2.156], "birefringence": 0.018, "reflectance_below_the_gap": 0.133, "electronic_polarisability_Å3_per_formula_unit": 24.6, "static_permittivity_tensor": [[12.2, 0, 0], [0, 10.2, 0], [0, 0, 12.0]], "electronic_permittivity_tensor": [[4.6, 0, 0], [0, 4.65, 0], [0, 0, 4.57]], "born_charges_e": [{"site": "Ba1", "mean": 2.72, "tensor": [[2.91, 0, 0], [0, 2.57, -0.33], [0, -0.27, 2.69]]}, {"site": "Ba2", "mean": 2.77, "tensor": [[2.87, 0, 0], [0, 2.8, 0.25], [0, 0.26, 2.63]]}, {"site": "Si1", "mean": 3.42, "tensor": [[3.15, 0, 0], [0, 3.83, 0.05], [0, -0.14, 3.29]]}, {"site": "Si2", "mean": 3.41, "tensor": [[3.25, 0, 0], [0, 3.7, 0], [0, 0.1, 3.28]]}, {"site": "Si3", "mean": 3.06, "tensor": [[2.62, 0, 0], [0, 3.36, 0.05], [0, 0, 3.21]]}, {"site": "Si4", "mean": 3.22, "tensor": [[3.27, 0.19, 0.1], [0.06, 3.35, -0.21], [0.12, -0.07, 3.02]]}, {"site": "N1", "mean": -2.66, "tensor": [[-2.68, 0, 0], [0, -2.65, 0.65], [0, 0.69, -2.65]]}, {"site": "N2", "mean": -2.59, "tensor": [[-2.83, 0, 0], [0, -1.97, -0.31], [0, -0.36, -2.98]]}, {"site": "N3", "mean": -2.82, "tensor": [[-2.23, 0, 0], [0, -3.5, 0.67], [0, 0.8, -2.72]]}, {"site": "N4", "mean": -2.79, "tensor": [[-2.3, 0, 0], [0, -3.28, -0.63], [0, -0.74, -2.8]]}, {"site": "N5", "mean": -2.72, "tensor": [[-2.66, -0.3, 0.05], [-0.33, -3.22, 0.06], [0.02, 0.03, -2.28]]}, {"site": "N6", "mean": -2.75, "tensor": [[-2.98, 0.35, 0.28], [0.43, -2.56, 0.41], [0.25, 0.33, -2.72]]}], "infrared_active_frequencies_cm-1": [81, 83, 102, 115, 119, 133, 133, 136, 136, 166, 185, 217, 237, 239, 284, 295, 299, 311, 328, 334, 346, 347, 362, 373, 381, 386, 389, 404, 416, 426, 446, 473, 476, 480, 493, 508, 544, 552, 570, 594, 627, 629, 640, 674, 683, 698, 703, 724, 730, 730, 739, 763, 771, 775, 822, 852, 861, 861, 892, 895, 935, 958, 990, 1009, 1048, 1074, 1105, 1120, 1146], "permittivity_that_each_adds": [0.18, 0.06, 0.0, 0.15, 0.09, 0.04, 0.9, 0.74, 0.11, 0.6, 0.0, 0.04, 0.01, 0.52, 0.12, 0.2, 0.0, 0.0, 0.04, 0.0, 0.0, 0.01, 0.01, 0.02, 0.02, 0.04, 0.02, 0.0, 0.04, 0.03, 0.0, 0.2, 0.32, 0.16, 0.07, 0.26, 0.0, 0.02, 0.01, 0.01, 0.01, 0.0, 0.03, 0.01, 0.01, 0.02, 0.09, 0.03, 0.0, 0.0, 0.04, 0.39, 0.45, 0.07, 0.01, 0.11, 0.0, 0.16, 0.02, 0.0, 0.02, 0.09, 0.03, 0.0, 0.13, 0.07, 0.01, 0.02, 0.0], "other_optical_frequencies_cm-1": [85, 110, 167, 217, 253, 282, 321, 356, 392, 427, 465, 572, 697, 769, 770, 779, 856, 991], "highest_polar_longitudinal_frequency_cm-1": 1169}, "structure": {"cell": {"a": 5.784, "b": 6.968, "c": 9.387}, "sites": [["Ba", "2a", 0, 0.1201, 0], ["Ba", "2a", 0, 0.1442, 0.3676], ["Si", "2a", 0, 0.5804, 0.9072], ["Si", "2a", 0, 0.6001, 0.4712], ["Si", "2a", 0, 0.9475, 0.6903], ["Si", "4b", 0.2493, 0.6639, 0.1887], ["N", "2a", 0, 0.4235, 0.6031], ["N", "2a", 0, 0.5818, 0.0973], ["N", "2a", 0, 0.8014, 0.8386], ["N", "2a", 0, 0.8242, 0.5327], ["N", "4b", 0.2383, 0.0947, 0.6982], ["N", "4b", 0.2469, 0.554, 0.3611]], "relaxed_in": "r²SCAN", "starting_structure": "a calculated one from the Materials Project"}, "ground_state": {"method": "r²SCAN", "program": "dft", "energy_above_hull_meV_per_atom": 0, "magnetic_order": "none"}, "notes_on_the_results": {"notes": ["The k-mesh may be coarse for the vibrations. It wasn't refined further, since a small error in their forces would change the static permittivity by under 4%.", "Of the 6.88 that the ions add to the mean permittivity, 0.90 comes from the vibration at 133 cm⁻¹ (kinetic energy 48% Ba, 30% Si and 23% N), 0.74 from that at 136 cm⁻¹ (60% Ba, 23% Si and 18% N) and 0.60 from that at 166 cm⁻¹ (58% Ba, 23% Si and 19% N). The lowest vibration that adds 0.1 or more is at 81 cm⁻¹ (88% Ba), and adds 0.18. The polar vibrations' mean frequency, weighted by what each adds and taken over inverse squares, is 187 cm⁻¹.", "The lowest optical vibration's kinetic energy is 88% Ba, and the highest one's 82% N and 18% Si."]}, "run_times": {"this_property": ["r²SCAN DFPT Γ-point phonons, permittivity and Born charges with their ground state (30 atoms, 24 k-points, further k-points of its own for the field's response): 82 s on 16 vCPUs (AMD EPYC)."]}}